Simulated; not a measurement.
{"formula": "Pb5Zr2Ti3O15", "space_group": "Pmm2", "property": "surface energy and band edges", "of": {"face": "(0 2 1)", "terminations": ["half a plane of O, with ZrO at 0.50 Å beneath it as cut", "half a plane of O, with Pb at 0.25 Å beneath it as cut"]}, "method": {"name": "r²SCAN on a slab", "program": "dft"}, "notes": ["The cut leaves half of one plane on each side, and a face that ends in a whole plane can have very different values.", "The slab's two sides differ, so its energy and stress are their means, and any pair of numbers is in the order of the terminations.", "The slab is bare and stoichiometric. A learned potential (PET-OMat) chose its cut.", "The values leave out spin–orbit coupling.", "The remaining notes are on the crystal's structure and ground state.", "The gap in r²SCAN is typically 20 to 30% too narrow, by our tests."], "caution": "Some of these results are doubtful; see the notes after them.", "structure": {"cell": {"a": 3.986, "b": 19.749, "c": 4.356}, "sites": [["Pb", "1a", 0, 0, 0], ["Pb", "2g", 0, 0.2096, -0.0001], ["Pb", "2g", 0, 0.4034, -0.0016], ["Zr", "2h", 0.5, 0.1049, 0.4406], ["Ti", "1d", 0.5, 0.5, 0.447], ["Ti", "2h", 0.5, 0.3066, 0.4475], ["O", "1b", 0, 0.5, 0.3573], ["O", "1c", 0.5, 0, 0.3588], ["O", "1d", 0.5, 0.5, 0.8467], ["O", "2g", 0, 0.1051, 0.3404], ["O", "2g", 0, 0.3064, 0.3561], ["O", "2h", 0.5, 0.1039, 0.89], ["O", "2h", 0.5, 0.2108, 0.3495], ["O", "2h", 0.5, 0.3062, 0.8479], ["O", "2h", 0.5, 0.4034, 0.3455]], "relaxed_in": "r²SCAN", "starting_structure": "a calculated one from the Materials Project", "slab": {"atoms": 125, "thickness_A": 19.9, "surface_cell": {"a": 3.99, "b": 21.58, "gamma": 90.0}}}, "values": {"mean_surface_energy_J_per_m2": null, "ionisation_energy_eV": null, "electron_affinity_eV": null}, "ground_state": {"method": "r²SCAN", "program": "dft", "energy_above_hull_meV_per_atom": 27, "magnetic_order": "none"}, "notes_on_the_results": {"notes": ["As cut, the slab has an electric field inside, from a polar cut or from charge that passes between its sides, and it wasn't relaxed. Another termination of this face needn't have one. Such a field tilts a slab's levels, and makes its energy depend on its thickness. So its figures are unreliable, and none is given as a value.", "The cut breaks 11.6 Pb–O (2.47 to 2.92 Å), 3.5 Zr–O (1.96 to 2.40 Å) and 2.3 Ti–O (1.74 to 1.96 Å) bonds per nm², for the two new faces together."], "on_the_method": {"known_error": "None applies, since it gives no value."}}, "run_times": {"this_property": ["The learned potential PET-OMat, first guess at the structure, which DFT may not use (25 atoms): 10 s on 4 vCPUs (AMD EPYC).", "The learned potential PET-OMat, screening and relaxations of candidate slabs, 4 runs (at most 128 atoms): from 90 s (1 face) to 8.7 min (14 faces) on 16 vCPUs (AMD EPYC), summing to 15 min.", "r²SCAN single point, 19 runs: from 15 s (75 atoms, 3 k-points, cell with vacuum) to 8.8 min (125 atoms, 42 k-points, cell with vacuum) on 16 vCPUs (AMD EPYC), summing to 48 min.", "r²SCAN single point, 4 runs: from 22 s (25 atoms, 42 k-points) to 50 s (50 atoms, 8 k-points, cell with vacuum) on 4 vCPUs (AMD EPYC), summing to 2.2 min.", "r²SCAN relaxation in a fixed cell, 5 runs (cell with vacuum): from 36 s (50 atoms, 10 k-points, 9 steps) to 88 s (100 atoms, 10 k-points, 9 steps) on 16 vCPUs (AMD EPYC), summing to 4.8 min.", "r²SCAN single point with band energies, 2 runs (cell with vacuum): 2.5 min (125 atoms, 10 k-points, bands at 15 k-points) and 2.7 min (100 atoms, 18 k-points, bands at 26 k-points) on 16 vCPUs (AMD EPYC).", "r²SCAN single point with band energies, 2 runs (25 atoms, 30 k-points, bands at 1 k-point): 17 to 18 s each on 4 vCPUs (AMD EPYC).", "HSE06 single point with band energies (25 atoms, 30 k-points, bands at 5 k-points): 51 s on 16 vCPUs (AMD EPYC).", "HSE06 single point, 2 runs (cell with vacuum): 1.9 min (50 atoms, 8 k-points) and 2.2 min (75 atoms, 3 k-points) on 16 vCPUs (AMD EPYC).", "Together these used 21 vCPU-hours.", "These runs were for 7 cuts of its faces together."]}}